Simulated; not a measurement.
{"formula": "YMg14Ni", "space_group": "Amm2", "property": "orbital make-up of the electronic states", "method": {"name": "r²SCAN, with Löwdin's projections of the states", "program": "our DFT code", "known_error": "In our tests on 61 crystals, our DFT code and VASP agreed within 0.05 eV on a centre and 1 point on a share nine times in ten, but another choice of orbitals often changes a share by 10 to 60% of itself, and typically moves a centre by 0.1 eV, or by 0.3 for an early metal's d and 0.7 for a metal's p."}, "notes": ["Our DFT code projects the states on free atoms' orbitals, made orthogonal by Löwdin's method, and our own script averages over energy, so counts and shares are approximate.", "A shell's centre is the mean energy of the middle 80% of its filled states, over all its element's atoms, and its marks are the means around their 10% and 90% points. Its count includes its share of the bonds, so a formally empty shell has one too.", "Energies are from the Fermi level, and states are counted down to −12 eV, or −17 for Y 4d. A shell may have gaps between its marks, so its centre is a mean and needn't be a level. Weight in a distant band can pull a mark far out, and the centre too.", "Densities of states are of both spins, and are converged to about 5%, except beside narrow peaks and in dips. Those at the Fermi level are averaged over about 0.1 eV, so beside a steep edge they take in its tail.", "The d shell of Y is wide enough to take in part of the neighbours' states, so its weight in the filled states and at the Fermi level can be too high."], "caution": "Some of these results are doubtful; see the notes after them.", "values": {"filled_shells": {"Y 4d": {"electrons_per_atom": 3.0, "centre_eV": -1.41, "lower_mark_eV": -3.5, "upper_mark_eV": -0.2}, "Ni 3d": {"electrons_per_atom": 9.1, "centre_eV": -1.39, "lower_mark_eV": -2.0, "upper_mark_eV": -0.8}}, "states_at_the_fermi_level_per_eV_per_atom": 0.43, "mean_states_per_eV_per_atom_in_ranges_from_the_fermi_level": {"−1.5 to 0 eV": 0.65, "−0.3 to 0 eV": 0.42, "0 to 0.3 eV": 0.42, "0 to 1.5 eV": 0.47}, "shares_at_the_fermi_level_percent": {"Y 4d": 22, "Ni 3d": 7, "the rest": 71}, "states_at_the_fermi_level_per_eV_per_atom_of_its_element": {"Y 4d": 1.54, "Ni 3d": 0.45}}, "structure": {"cell": {"a": 10.137, "b": 6.111, "c": 11.481}, "sites": [["Y", "2a", 0, 0, 0], ["Mg", "2b", 0.5, 0, 0.0211], ["Mg", "2b", 0.5, 0, 0.5152], ["Mg", "4c", 0.2046, 0, 0.3804], ["Mg", "4c", 0.2624, 0, 0.8552], ["Mg", "4d", 0, 0.2356, 0.7457], ["Mg", "4e", 0.5, 0.2448, 0.2681], ["Mg", "8f", 0.2477, 0.2473, 0.61], ["Ni", "2a", 0, 0, 0.5434]], "relaxed_in": "r²SCAN", "starting_structure": "a calculated one from the Alexandria database"}, "ground_state": {"method": "r²SCAN", "program": "our DFT code", "energy_above_hull_meV_per_atom": 74, "magnetic_order": "none"}, "notes_on_the_results": {"notes": ["Within 1.5 eV of the Fermi level the density of states, per eV and atom and averaged over about 0.1 eV, is highest (1.21) at −1.45 eV. It stays above half of that from −1.78 to −0.78 eV, which reaches beyond those 1.5 eV. Within 1.5 eV of the Fermi level it is lowest (0.40) at +0.30 eV.", "The rest of the states lies in shells that aren't named, such as most elements' outer s, or in no orbital, as between the atoms. At the Fermi level it is so large that the named shells are a poor description. Most metals' empty p shells aren't projected on, so their neighbours' counts and shares take in part of that weight.", "The remaining notes are on the crystal's structure and ground state.", "Learned potentials relaxed some other structures of this formula and put them higher, and DFT didn't calculate them, so one may still be lower."]}, "run_times": {"this_property": ["Our DFT code, r²SCAN single point with density of states (16 atoms, 196 k-points, 1,008-point k-mesh for the density of states): 86 s on 16 vCPUs (AMD EPYC)."]}}